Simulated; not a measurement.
{"formula": "CuAlS2", "space_group": "I-42d", "property": "thermal expansion", "method": {"name": "the quasi-harmonic approximation to first order (Grüneisen's relation), by finite displacements in r²SCAN", "program": "The DFT code for the forces and stresses, with our own scripts for the phonons and their sums", "known_error": "In our test of r²SCAN on 31 insulators without moments, mostly simple and all bonded in three dimensions, the mean coefficient near 300 K was typically 9% from the measured one, and nine in ten were within 20%, while the seven whose axes were compared, all uniaxial, were typically 1 × 10⁻⁶/K off along an axis and 4 at worst, which a crystal that expands more may exceed."}, "notes": ["The phonons are frozen waves at 3 special wavevectors, in supercells of up to 32 atoms, with the crystal pulled and pushed by up to 0.8%.", "The modes and the stiffness are kept as at 0 K, so above 300 K a real crystal's coefficient usually rises further than these do.", "The full quasi-harmonic approximation, which lets the crystal soften as it swells and here, as a simplification, takes each frequency as a straight line in the strain, tends to overshoot in insulators.", "The listed modes are at the volume of 0 K, and their Grüneisen parameters are for pressure from all sides. A single mode's is less sure than a group's, above all at a low frequency.", "Left out are defects, melting and other changes of phase, and any anharmonicity beyond the modes' shift with strain.", "A mean coefficient is over the directions, and at one temperature unless a range is named. The bulk moduli are Reuss's bound. Those at 0 and 300 K are the static lattice's at those temperatures' volumes, so they have only the softening that comes from swelling. The modes are grouped by frequency, and their Grüneisen parameters are weighted by heat capacity. Those, the thermal pressures and any compliances are at the volume of 0 K with zero-point motion, and the mean coefficient is the thermal pressure over three times the modulus there.", "Wavevectors q are in the reciprocal axes of the conventional cell.", "The remaining notes are on the crystal's structure and ground state.", "r²SCAN puts Cu's and Ag's filled d levels too high, so such a compound's gap is typically 0.6 to 1.1 eV too narrow, and can close."], "structure": {"cell": {"a": 5.295, "c": 10.475}, "sites": [["Cu", "4a", 0, 0, 0], ["Al", "4b", 0, 0, 0.5], ["S", "8d", 0.2569, 0.25, 0.125]], "relaxed_in": "r²SCAN", "starting_structure": "a measured one from the Crystallography Open Database"}, "values": {"mean_linear_expansion_at_300_K_1e-6_per_K": 8.3, "expansion_by_axis_at_300_K_1e-6_per_K": {"a": 10.1, "b": 10.1, "c": 4.6}, "thermal_pressure_by_axis_at_300_K_MPa_per_K": {"a": 2.2, "b": 2.2, "c": 2.0}, "compliances_at_0_K_per_TPa": {"S11 + S12": 10.1, "S13": -5.96, "S33": 15.3}, "mean_linear_expansion_by_temperature_1e-6_per_K": {"100 K": 3.5, "200 K": 6.9, "300 K": 8.3, "400 K": 8.9, "500 K": 9.2, "700 K": 9.5, "1000 K": 9.7, "1300 K": 9.8}, "mean_linear_expansion_from_300_to_1000_K_1e-6_per_K": 9.3, "fully_quasi_harmonic_expansion_at_300_K_1e-6_per_K": 8.6, "mean_gruneisen_parameter_at_300_K": 1.1, "mean_frequency_by_third_of_the_modes_cm-1": {"lowest": 97, "middle": 237, "highest": 417}, "gruneisen_parameter_by_third_of_the_modes": {"lowest": 0.5, "middle": 1.6, "highest": 1.3}, "part_of_mean_expansion_by_third_of_the_modes_1e-6_per_K": {"lowest": 1.5, "middle": 4.1, "highest": 2.7}, "thermal_pressure_at_300_K_MPa_per_K": 2.1, "zero_point_swelling_percent_of_volume": 0.61, "volume_at_300_K_Å3_per_atom": 18.55, "density_at_300_K_g_per_cm3": 3.46, "static_bulk_modulus_GPa": 88, "bulk_modulus_at_0_K_GPa": 86, "bulk_modulus_at_300_K_GPa": 85, "heat_capacity_at_constant_pressure_at_300_K_J_per_K_mol_atoms": 21.8, "specific_heat_at_300_K_J_per_g_K": 0.564, "calculated_wavevectors": [{"at": "q = (1/4, 1/4, 1/2)", "percent_of_zone": 50.0, "modes_as_cm-1_and_gruneisen_parameter": [[62, -0.3], [64, -0.1], [80, 0.2], [86, 0.5], [99, 0.9], [103, 1.5], [135, 0.8], [143, 0.6], [170, 0.75], [200, 1.44], [215, 1.33], [235, 1.28], [255, 2.29], [267, 1.93], [276, 1.89], [284, 1.66], [322, 1.37], [350, 1.16], [432, 1.43], [433, 1.42], [438, 1.28], [440, 1.27], [446, 1.22], [470, 1.1]]}, {"at": "q = (1/4, 1/4, 0)", "percent_of_zone": 25.0, "modes_as_cm-1_and_gruneisen_parameter": [[53, -0.2], [69, 0.5], [78, 0.1], [85, 0.5], [103, 1.6], [106, 1.5], [125, 0.2], [145, 1.3], [154, 0.8], [205, 0.96], [213, 1.23], [234, 1.64], [253, 2.39], [275, 1.81], [279, 1.57], [286, 1.69], [321, 1.35], [357, 1.04], [430, 1.36], [432, 1.4], [435, 1.4], [435, 1.39], [441, 1.27], [477, 1.06]]}, {"at": "q = (1/4, 1/4, 1)", "percent_of_zone": 25.0, "modes_as_cm-1_and_gruneisen_parameter": [[74, 0.1], [74, 0.1], [85, 0.8], [85, 0.8], [99, 1.0], [99, 1.0], [140, -0.1], [140, -0.1], [187, 1.46], [187, 1.46], [224, 1.26], [224, 1.26], [259, 2.2], [259, 2.2], [279, 1.83], [279, 1.83], [335, 1.31], [335, 1.31], [432, 1.44], [432, 1.44], [446, 1.16], [446, 1.16], [456, 1.19], [456, 1.19]]}]}, "measured": ["The measured bulk modulus is 99 GPa, at 300 K, by x-ray diffraction (quoted by Yu et al., Chalcogenide Letters, 2019).", "Measured: bulk modulus 94 GPa (chalcopyrite).", "Measured: bulk modulus 99 GPa (chalcopyrite).", "Measured: density 3.47 g/cm³ (chalcopyrite).", "Measured: density 3.45 g/cm³.", "Measured: volume 18.38 Å³/atom (diffraction).", "Measured: volume 18.57 Å³/atom (diffraction)."], "ground_state": {"method": "r²SCAN", "program": "dft", "energy_above_hull_meV_per_atom": 0, "magnetic_order": "none"}, "notes_on_the_results": {"notes": ["As a check, a set that samples the zone more coarsely (3 special wavevectors, in supercells of up to 16 atoms) gives a mean coefficient of 8.2 × 10⁻⁶/K and a mean Grüneisen parameter of 1.10. Along an axis the two sets' coefficients differ by up to 0.1 × 10⁻⁶/K. Both sets were chosen by the learned potentials PET-OMAD and PET-MAD, which give 7.8 and 8.1 × 10⁻⁶/K for the mean coefficient, on structures that the potentials relaxed and DFT didn't.", "In the coarser set of wavevectors, the Grüneisen parameters of the groups of modes differ by up to 0.06, and their mean frequencies by up to 2%.", "Modes with a negative Grüneisen parameter cancel 1% of what the rest adds to the mean coefficient. In the coarser set that share is 2%.", "In DFT the crystal has no imaginary mode at the wavevectors that were calculated for these numbers, near the volume that zero-point motion gives it. It is stable throughout the zone in the learned potentials PET-OMAD, PET-MAD and PET-OMat, on structures that the potentials relaxed and DFT didn't.", "A separate calculation of its harmonic spectrum, by frozen waves, found no imaginary mode at its own wavevectors."]}, "run_times": {"this_property": ["The learned potential PET-OMAD, relaxation, and quasi-harmonic phonons in supercells (8-atom unit cell): 2.9 min on 4 vCPUs (AMD EPYC).", "The learned potential PET-MAD, relaxation, and quasi-harmonic phonons in supercells (8-atom unit cell): 4.2 min on 4 vCPUs (AMD EPYC).", "The learned potential PET-OMat, relaxation, and quasi-harmonic phonons in supercells (8-atom unit cell): 3.0 min on 4 vCPUs (AMD EPYC).", "r²SCAN single point, 12 runs (8 atoms, 147 k-points): 9 to 13 s each on 4 vCPUs (AMD EPYC), summing to 2.2 min.", "r²SCAN single point, 188 runs: from 9 s (16 atoms, 72 k-points) to 41 s (32 atoms, 50 k-points) on 16 vCPUs, summing to 63 min.", "Together these used 18 vCPU-hours."]}}